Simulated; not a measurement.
{"formula": "CaBi2O5", "space_group": "C2/c", "property": "relaxed structure and formation energy", "method": {"name": "r²SCAN", "program": "dft", "known_error": "On oxides and halides in our tests, it missed measured formation enthalpies by 0.07 eV per atom and volumes by 1% on average. Its competing phases and elements may have used any of our builds. Put on one zero, their energies agreed within 0.13 meV per atom in nine of ten, but about one magnetic run in fifty ended in another state."}, "notes": ["The values with spin–orbit coupling rest on a further run, with no atom moved. All the others leave it out. In our tests on four compounds of Pb, formation energies lay 0.12 eV per atom below measured enthalpies on average without the coupling, and 0.03 below with it.", "The hull is built from a list of measured and predicted phases of these elements, in the same method. Most of those were relaxed by a learned potential and then loosely by DFT, which in a few left the potential's cell as it was.", "Without spin–orbit coupling, which lowers free atoms of Tl, Pb, Bi and Po, the cohesive energy is too high.", "A label such as Ca1 counts that element's sites, in the structure's order.", "The formation energy is relative to fcc Ca, rhombohedral Bi and O₂ molecules.", "The relaxed crystal is itself among the listed phases, one from the Materials Project."], "caution": "Some of these results are doubtful; see the notes after them.", "values": {"formation_energy_eV_per_atom": -1.587, "energy_above_hull_meV_per_atom": 93, "cohesive_energy_eV_per_atom": 4.19, "band_gap_eV": 0.16, "gap_is_direct": false, "least_direct_gap_eV": 0.34, "density_g_per_cm3": 6.51, "volume_Å3_per_atom": 17.16, "magnetic_order": "none", "formation_energy_with_spin_orbit_eV_per_atom": -1.469, "band_gap_with_spin_orbit_eV": 0.14, "least_direct_gap_with_spin_orbit_eV": 0.33, "dimensions_of_bonding": 3, "is_polar": false, "nearest_neighbours_Å": {"Bi–O": 2.06, "Ca–O": 2.25}, "neighbours": {"Ca1": "6 O (2 at 2.25 and 4 at 2.39 Å)", "Ca2": "6 O at 2.29 to 2.57 Å", "Bi1": "6 O (5 at 2.16 to 2.27 and 1 at 2.55 Å)", "Bi2": "6 O at 2.20 to 2.61 Å", "Bi3": "6 O at 2.06 to 2.25 Å", "O1": "4 Bi (2 at 2.25 and 2 at 2.55 Å, the nearest two 146° apart)", "O2 and O6": "2 Bi at 2.19 to 2.27 Å and 2 Ca at 2.29 to 2.57 Å", "O3 and O4": "2 Bi at 2.08 to 2.26 Å and 1 Ca at 2.25 to 2.31 Å", "O5": "4 Bi at 2.22 to 2.61 Å", "O7": "2 Bi at 2.06 and 2.22 Å and 1 Ca at 2.35 Å", "O8": "2 Bi at 2.09 and 2.54 Å and 2 Ca at 2.39 and 2.43 Å"}, "shortest_distances_of_other_pairs_Å": {"Ca–Bi": 3.46, "Bi–Bi": 3.5, "Ca–Ca": 3.61}, "lowest_mixture_of_other_formulas": [{"formula": "Bi4O7", "space_group": "P-1", "share_of_atoms": 0.344, "formation_energy_eV_per_atom": -1.197, "structure_is_from": "the Materials Project"}, {"formula": "Ca2Bi2O7", "space_group": "Imma", "share_of_atoms": 0.344, "formation_energy_eV_per_atom": -1.86, "structure_is_by_analogy": true}, {"formula": "CaBiO3", "space_group": "R3", "share_of_atoms": 0.312, "formation_energy_eV_per_atom": -2.016, "structure_is_from": "OQMD"}], "energy_above_that_mixture_meV_per_atom": 93}, "structure": {"cell": {"a": 12.846, "b": 11.474, "c": 11.177, "beta": 90.48}, "sites": [["Ca", "4e", 0, 0.1771, 0.25], ["Ca", "8f", 0.1659, 0.3601, 0.0715], ["Bi", "8f", 0.0033, 0.1419, 0.9424], ["Bi", "8f", 0.1613, 0.3656, 0.4316], ["Bi", "8f", 0.167, 0.3189, 0.7519], ["O", "4e", 0, 0.7386, 0.25], ["O", "8f", 0.0024, 0.2937, 0.4271], ["O", "8f", 0.0055, 0.0411, 0.1055], ["O", "8f", 0.1626, 0.4438, 0.6168], ["O", "8f", 0.1589, 0.2024, 0.5936], ["O", "8f", 0.1619, 0.2031, 0.9078], ["O", "8f", 0.1591, 0.4473, 0.8809], ["O", "8f", 0.1784, 0.2375, 0.2479]], "relaxed_in": "r²SCAN", "before_relaxation": {"source": "a calculated one from the Materials Project", "space_group": "C2/c", "cell": {"a": 12.989, "b": 11.597, "c": 11.35, "beta": 90.06}, "sites": [["Ca", "4e", 0, 0.1764, 0.25], ["Ca", "8f", 0.1657, 0.3618, 0.0713], ["Bi", "8f", 0.0029, 0.1417, 0.9429], ["Bi", "8f", 0.1619, 0.3634, 0.4319], ["Bi", "8f", 0.1678, 0.3183, 0.752], ["O", "4e", 0, 0.7459, 0.25], ["O", "8f", 0.0015, 0.2923, 0.4263], ["O", "8f", 0.0076, 0.0413, 0.1064], ["O", "8f", 0.1597, 0.4432, 0.6158], ["O", "8f", 0.1619, 0.203, 0.5879], ["O", "8f", 0.1627, 0.2025, 0.9089], ["O", "8f", 0.1667, 0.4491, 0.8813], ["O", "8f", 0.1769, 0.2447, 0.2521]]}}, "notes_on_the_results": {"notes": ["DFT reaches this structure both by itself and after a learned potential has taken the relaxation's first steps. No distortion of lower symmetry was looked for, except any that an order of spins or orbitals brings, so the crystal may be unstable against one.", "With a gap as narrow as this crystal's, r²SCAN can put the wrong valley lowest, as it does in Ge.", "Through its 6 O, each Ca shares edges with 2 Ca and 4 Bi, and corners with 4 Bi. Through its 6 O, each Bi shares edges with 2 Ca and 4 Bi, and corners with 2 Ca and 2 Bi (Bi–O–Bi 115 to 150°).", "Another structure of this formula, one from the Materials Project in space group Pbca, lies 85 meV per atom below the crystal. That structure has a formation energy of −1.673 eV per atom and 15.3 Å³ per atom, and is listed with 64 atoms in its primitive cell. On its own mesh of k-points, that structure's gap is 1.0 eV in r²SCAN.", "No moments survive from a start with parallel spins.", "The band gap is indirect, from Γ to the zone-boundary point k = (1, 0, 0). The least direct gap lies at the zone-boundary point k = (0.5, 0.5, 0). Here k is in the reciprocal axes of the conventional cell.", "Spin–orbit coupling changes the gap by at most a third, and on average narrows the direct gaps by under a third of the least one, so the bands are taken not to be inverted by it. Its band edges weren't searched for again with spin–orbit coupling, so its gap with that may be too wide.", "In r²SCAN, a gap as narrow as this crystal's is often half the real one, or less."]}, "run_times": {"relaxation_and_ground_state": ["The learned potential PET-MAD, first guess at the structure, which DFT may not use (48 atoms): 18 s on 4 vCPUs (Intel Xeon).", "r²SCAN single point, 6 runs (48 atoms): from 11 s (18 k-points, light settings) to 21 s (18 k-points, spin-polarised, light settings) on 16 vCPUs, summing to 1.7 min.", "r²SCAN relaxation, 2 runs (48 atoms, 9 steps): 24 s (18 k-points) and 70 s (60 k-points) on 16 vCPUs (AMD EPYC).", "r²SCAN single point with band energies, 2 runs (48 atoms, 32 k-points): 36 s (bands at 44 k-points) and 50 s (bands at 77 k-points) on 16 vCPUs (AMD EPYC).", "r²SCAN+SOC single point with band energies (48 atoms, 18 k-points, bands at 10 k-points): 68 s on 16 vCPUs (AMD EPYC).", "Together these used 95 vCPU-minutes."]}}